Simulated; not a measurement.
{"material": "amorphous SiO₂/largely crystalline HfO₂ with an oxide layer of 50% La and 50% Mo", "family": "dipole layers between amorphous silica and largely crystalline hafnia", "design": {"dopant": "La", "codopant": "Mo", "share": 50}, "added_cations_1e14_per_cm2": {"La": 3.63, "Mo": 3.63}, "method": "Learned potentials made this structure. NEP89 quenched the two films, and PET-MAD relaxed them, and then, with every mass set to 25 u, melted the middle of the stack at 5000 K, held it at 3200 K for 4.5 ps, cooled it to 1400 K in 9 ps and then to 100 K, and relaxed it. r²SCAN at 500 eV (PAW, Γ point, dipole correction) then relaxed it for up to 12 steps, towards 0.12 eV/Å. Atoms tagged 0 stayed where the potentials put them, and those tagged 2 moved as one body. The undoped stacks' and crystalline oxides' values were calculated beforehand in the DFT code, with the same PAW files. A threshold shift is the vacuum step of a blank, which is the same stack with a layer of HfO₂, less this stack's.", "check_against_measurements": "This method missed its check: for six elements, differences between mean shifts were 0.32 V off, where 0.25 was allowed and predicting no change gives 0.44. That supports a large change's direction, and not its size. The other quantities are unchecked. No measured shift was compared for Mo.", "limits": "There is no silicon channel, gate metal or fixed charge, and the layer was put at the interface by hand. The potentials have no explicit long-range electrostatics. PET-MAD's energies favour large dipoles more than r²SCAN's do, so it probably exaggerates differences between layers. The slab's free faces can set its gap. The melt's height is fixed by an assumed volume for each oxide, which the added thickness mostly repeats.", "note": "This is one small glass. Its step scatters from glass to glass by 0.6 to 1.2 V, depending on the layer, so only the mean of many is a prediction. A state's shares are as the DFT code divides it among the atoms, and another division would give other shares.", "zero_of_the_shifts": "The blank only adds HfO₂ to HfO₂, which should shift nothing, yet its vacuum step lies 0.26 ± 0.05 V from that of the stack with no layer, for an unknown cause. So the zero of these shifts is unsure by about that much, and those from the blank were mostly more negative than the measured ones.", "threshold_shift_of_all_cells_V": {"mean": -0.446, "standard_error": 0.066, "cells": 127, "mean_from_the_stack_with_no_layer": -0.179}, "r2SCAN": {"vacuum_step_hafnia_less_silica_eV": -1.437, "slab_gap_eV": 2.624, "highest_filled_state_shares": {"Si": 0.01, "O": 0.94, "Hf": 0.02, "La": 0.04, "Mo": 0.0}, "lowest_empty_state_shares": {"Si": 0.01, "O": 0.4, "Hf": 0.01, "La": 0.03, "Mo": 0.55}, "threshold_shift_V": 0.196, "largest_force_left_eV_per_angstrom": 0.476, "dopants": {"La": {"effective_coordination_number": 5.02, "oxygen_bond_angstrom": 2.42, "share_of_its_oxygens_on_Si": 0.33, "share_of_its_oxygens_on_Hf": 0.2}, "Mo": {"effective_coordination_number": 4.07, "oxygen_bond_angstrom": 1.788, "share_of_its_oxygens_on_Si": 0.06, "share_of_its_oxygens_on_Hf": 0.53}}, "Si_O_Si_bridges": 44, "oxygens_on_one_Si": 8, "O_O_bonds": 0}, "structure_from_the_learned_potentials": {"cell_angstrom": [10.5, 10.5, 30.0], "elements": "Si Si O O O O Si Si O Si Si Si O O Si O O O O O Si Si Si O Si Si O O Si Si O Si O O O O O Si Si O O O O O O O O O O O Si O Si O O O Si O O O Si O O O O O O O O Si Si O O O O O Hf Hf Hf O O O Hf O O O O O Hf O Hf O Hf O O O O Hf O O Hf O Hf Hf Hf O O Hf Hf O Hf O O O O O Hf O O O O O Hf Hf Hf O Hf O Hf O O O O O O Hf O O O O O Hf O Hf O O O O La O La O O O O La O O Mo O O O Mo Mo O O O O Mo La", "tags": "11101110100010000010101010011111000100001110011001001010010111100110010111211111121212222121212112221222111211222212111221212112221111222222112111111111111111111111111111", "positions_angstrom": [[1.872, 10.368, 13.105], [8.378, 0.938, 9.198], [2.037, 5.776, 9.545], [2.651, 1.291, 7.138], [10.405, 6.289, 17.795], [7.726, 9.691, 12.187], [3.892, 8.19, 12.063], [8.625, 1.405, 6.029], [7.959, 7.083, 12.354], [2.862, 2.906, 7.069], [1.826, 6.92, 8.422], [10.411, 3.842, 5.979], [4.372, 4.862, 10.546], [6.499, 3.457, 7.302], [7.624, 4.631, 7.346], [4.256, 3.054, 6.148], [7.015, 5.874, 6.522], [8.949, 10.359, 5.606], [5.53, 8.3, 12.217], [7.37, 8.236, 5.481], [0.045, 9.564, 10.926], [3.783, 0.12, 7.176], [2.923, 4.454, 9.894], [3.461, 9.398, 6.145], [7.049, 8.247, 11.71], [7.291, 8.768, 8.687], [8.755, 1.414, 7.672], [5.134, 1.063, 16.483], [9.469, 6.611, 11.824], [8.076, 4.094, 10.287], [2.034, 1.449, 12.723], [5.224, 4.185, 11.768], [2.096, 7.242, 5.276], [6.136, 8.044, 7.797], [7.091, 1.838, 5.543], [2.297, 3.776, 13.715], [9.135, 4.276, 6.892], [0.604, 6.722, 5.763], [6.324, 7.329, 6.333], [3.176, 3.6, 8.527], [8.447, 7.725, 17.151], [10.046, 7.971, 10.934], [8.338, 2.444, 9.961], [7.843, 4.937, 8.91], [9.776, 2.42, 5.397], [7.255, 8.056, 10.122], [1.495, 8.412, 8.86], [1.421, 3.504, 6.562], [3.222, 7.095, 7.598], [9.141, 5.136, 11.049], [3.409, 7.758, 6.12], [8.639, 8.682, 7.728], [2.079, 9.119, 15.842], [4.869, 7.239, 5.612], [3.559, 8.325, 10.488], [10.0, 7.893, 5.498], [8.78, 8.806, 6.079], [1.54, 10.16, 10.427], [7.026, 10.352, 8.935], [6.756, 3.916, 11.252], [2.718, 2.91, 12.411], [7.101, 2.769, 16.879], [2.146, 3.545, 11.008], [5.224, 0.85, 6.952], [3.758, 9.966, 8.637], [10.386, 6.432, 13.114], [4.35, 2.816, 12.154], [0.204, 5.249, 5.142], [0.657, 6.54, 7.38], [2.644, 9.295, 9.602], [5.748, 2.313, 6.43], [9.461, 0.018, 10.09], [5.649, 8.221, 16.114], [10.018, 3.763, 16.694], [7.813, 2.468, 24.852], [0.982, 2.351, 21.202], [4.99, 4.108, 20.681], [9.389, 9.679, 17.07], [1.969, 8.978, 19.096], [7.356, 10.12, 17.673], [0.735, 9.454, 21.229], [2.563, 5.972, 24.846], [5.058, 7.573, 20.574], [10.255, 2.47, 24.795], [5.926, 9.572, 21.254], [7.815, 5.966, 24.847], [2.556, 9.471, 24.85], [10.208, 7.723, 22.838], [8.96, 7.719, 24.425], [8.553, 9.446, 15.011], [6.373, 9.467, 23.325], [3.336, 2.544, 17.729], [8.96, 0.716, 24.427], [3.0, 9.668, 17.174], [7.486, 4.214, 23.035], [1.853, 4.574, 19.193], [3.511, 8.915, 20.494], [3.707, 0.718, 24.425], [4.959, 0.717, 22.84], [7.488, 0.715, 23.039], [7.182, 10.129, 19.681], [4.959, 7.716, 22.838], [3.707, 7.72, 24.422], [3.709, 4.219, 24.427], [4.159, 0.411, 20.813], [6.555, 2.906, 21.251], [0.008, 9.712, 18.828], [1.123, 5.972, 23.319], [2.099, 2.576, 19.379], [0.581, 8.767, 16.393], [6.373, 5.966, 23.324], [7.487, 7.719, 23.037], [4.959, 4.218, 22.842], [10.21, 0.718, 22.839], [2.34, 0.49, 19.75], [10.256, 5.971, 24.792], [5.155, 9.776, 17.383], [5.693, 8.401, 18.854], [6.552, 5.743, 21.145], [2.237, 7.723, 23.031], [2.238, 0.722, 23.034], [8.29, 8.608, 20.177], [6.372, 2.464, 23.325], [8.999, 2.6, 17.818], [1.12, 9.472, 23.32], [4.078, 5.9, 20.458], [10.48, 0.742, 20.483], [10.251, 9.472, 24.794], [1.124, 2.471, 23.322], [2.562, 2.471, 24.851], [7.414, 5.924, 15.382], [8.498, 3.87, 19.236], [1.124, 7.278, 19.798], [9.616, 1.04, 16.485], [4.998, 9.467, 24.792], [8.96, 4.216, 24.422], [5.004, 2.467, 24.799], [5.006, 5.971, 24.798], [7.808, 9.468, 24.858], [2.238, 4.221, 23.035], [9.454, 5.947, 21.024], [8.204, 4.479, 20.991], [10.21, 4.217, 22.837], [9.958, 7.796, 20.737], [3.183, 9.523, 12.71], [2.775, 7.288, 18.035], [4.92, 3.921, 15.877], [9.354, 1.322, 13.518], [9.962, 5.979, 15.292], [5.443, 4.889, 13.201], [3.525, 5.778, 14.542], [3.368, 6.821, 12.623], [2.741, 7.866, 15.156], [6.283, 5.952, 17.903], [5.425, 3.617, 18.771], [7.116, 3.607, 14.464], [0.397, 9.858, 12.534], [5.233, 0.501, 19.159], [1.576, 5.934, 18.036], [6.762, 1.045, 14.191], [1.806, 10.389, 14.761], [1.844, 5.282, 16.367], [6.879, 6.998, 16.722], [8.139, 0.1, 13.746], [3.736, 2.488, 20.721], [0.292, 1.958, 18.779], [8.573, 1.016, 19.967], [9.282, 4.0, 14.25], [5.127, 2.771, 17.191], [0.445, 2.529, 14.974]]}, "structure_after_r2SCAN": {"cell_angstrom": [10.5, 10.5, 30.0], "elements": "Si Si O O O O Si Si O Si Si Si O O Si O O O O O Si Si Si O Si Si O O Si Si O Si O O O O O Si Si O O O O O O O O O O O Si O Si O O O Si O O O Si O O O O O O O O Si Si O O O O O Hf Hf Hf O O O Hf O O O O O Hf O Hf O Hf O O O O Hf O O Hf O Hf Hf Hf O O Hf Hf O Hf O O O O O Hf O O O O O Hf Hf Hf O Hf O Hf O O O O O O Hf O O O O O Hf O Hf O O O O La O La O O O O La O O Mo O O O Mo Mo O O O O Mo La", "tags": "11101110100010000010101010011111000100001110011001001010010111100110010111211111121212222121212112221222111211222212111221212112221111222222112111111111111111111111111111", "positions_angstrom": [[1.758, 10.382, 13.069], [8.345, 0.954, 9.191], [1.982, 5.775, 9.537], [2.651, 1.291, 7.138], [9.859, 6.551, 17.249], [7.74, 9.769, 12.19], [3.908, 8.298, 12.099], [8.625, 1.405, 6.029], [8.022, 7.168, 12.39], [2.862, 2.906, 7.069], [1.826, 6.92, 8.422], [10.411, 3.842, 5.979], [4.273, 4.897, 10.551], [6.499, 3.457, 7.302], [7.624, 4.631, 7.346], [4.256, 3.054, 6.148], [7.015, 5.874, 6.522], [8.949, 10.359, 5.606], [5.549, 8.391, 12.252], [7.37, 8.236, 5.481], [0.016, 9.568, 10.847], [3.783, 0.12, 7.176], [2.86, 4.45, 9.875], [3.461, 9.398, 6.145], [7.066, 8.319, 11.734], [7.291, 8.768, 8.687], [8.755, 1.414, 7.672], [4.477, 1.174, 16.244], [9.476, 6.627, 11.689], [7.988, 4.096, 10.295], [1.964, 1.404, 12.577], [5.107, 4.205, 11.767], [2.096, 7.242, 5.276], [6.136, 8.044, 7.797], [7.091, 1.838, 5.543], [2.059, 3.741, 13.602], [9.135, 4.276, 6.892], [0.604, 6.722, 5.763], [6.324, 7.329, 6.333], [3.176, 3.6, 8.527], [7.785, 7.942, 17.217], [10.01, 7.973, 10.789], [8.248, 2.444, 9.967], [7.843, 4.937, 8.91], [9.776, 2.42, 5.397], [7.243, 8.082, 10.146], [1.515, 8.409, 8.87], [1.421, 3.504, 6.562], [3.222, 7.095, 7.598], [9.067, 5.153, 11.013], [3.409, 7.758, 6.12], [8.639, 8.682, 7.728], [1.62, 9.206, 15.772], [4.869, 7.239, 5.612], [3.576, 8.433, 10.532], [10.0, 7.893, 5.498], [8.78, 8.806, 6.079], [1.506, 10.195, 10.378], [7.026, 10.352, 8.935], [6.641, 3.964, 11.225], [2.584, 2.876, 12.339], [6.372, 2.832, 16.823], [2.046, 3.522, 10.93], [5.224, 0.85, 6.952], [3.758, 9.966, 8.637], [10.454, 6.426, 12.928], [4.228, 2.828, 12.129], [0.204, 5.249, 5.142], [0.657, 6.54, 7.38], [2.637, 9.327, 9.604], [5.748, 2.313, 6.43], [9.442, 0.043, 10.049], [5.104, 8.259, 15.99], [9.135, 3.912, 16.585], [6.993, 2.575, 24.679], [0.232, 2.474, 21.03], [4.25, 4.197, 20.505], [8.773, 9.858, 16.964], [1.217, 9.08, 18.751], [6.819, 10.368, 17.608], [0.016, 9.55, 21.11], [1.743, 6.08, 24.673], [4.351, 7.671, 20.347], [9.435, 2.578, 24.622], [5.118, 9.694, 21.088], [6.995, 6.074, 24.674], [1.737, 9.579, 24.677], [9.389, 7.831, 22.665], [8.14, 7.827, 24.252], [8.551, 9.265, 14.888], [5.553, 9.575, 23.152], [2.55, 2.597, 17.502], [8.141, 0.824, 24.254], [2.662, 9.632, 17.019], [6.666, 4.322, 22.862], [1.013, 4.653, 18.945], [2.813, 8.985, 20.126], [2.887, 0.826, 24.252], [4.139, 0.825, 22.667], [6.668, 0.823, 22.866], [6.496, 10.256, 19.626], [4.14, 7.824, 22.665], [2.887, 7.828, 24.249], [2.889, 4.327, 24.254], [3.402, 0.487, 20.566], [5.765, 2.992, 21.097], [-0.873, 9.767, 18.846], [0.304, 6.08, 23.146], [1.32, 2.679, 19.21], [0.272, 9.224, 16.71], [5.553, 6.074, 23.151], [6.667, 7.826, 22.864], [4.139, 4.325, 22.669], [9.39, 0.826, 22.666], [1.57, 0.564, 19.514], [9.436, 6.079, 24.619], [4.683, 9.898, 17.188], [5.162, 8.527, 18.676], [5.823, 5.854, 20.998], [1.417, 7.83, 22.858], [1.418, 0.829, 22.861], [7.485, 8.707, 20.233], [5.552, 2.572, 23.152], [8.236, 2.686, 17.715], [0.301, 9.58, 23.147], [3.373, 6.007, 20.255], [9.736, 0.828, 20.375], [9.431, 9.58, 24.622], [0.304, 2.578, 23.149], [1.742, 2.579, 24.678], [6.874, 6.023, 15.444], [7.787, 3.928, 19.17], [0.363, 7.429, 19.442], [8.923, 1.175, 16.228], [4.178, 9.575, 24.62], [8.14, 4.323, 24.25], [4.184, 2.575, 24.626], [4.186, 6.079, 24.625], [6.988, 9.575, 24.685], [1.418, 4.328, 22.862], [8.789, 6.088, 20.789], [7.532, 4.638, 20.887], [9.39, 4.324, 22.664], [9.259, 7.966, 20.513], [3.136, 9.561, 12.813], [2.172, 7.2, 17.792], [4.256, 4.041, 15.758], [9.395, 1.344, 13.453], [9.303, 6.359, 14.888], [5.239, 4.902, 13.205], [2.972, 5.818, 14.43], [3.37, 6.923, 12.616], [1.857, 7.824, 15.067], [5.689, 6.042, 17.965], [4.636, 3.696, 18.592], [6.724, 3.664, 14.598], [0.333, 9.792, 12.46], [4.562, 0.619, 18.973], [0.923, 5.951, 17.679], [6.782, 1.046, 14.2], [1.521, 10.459, 14.697], [1.202, 5.079, 16.101], [6.293, 7.088, 16.776], [8.182, 0.152, 13.755], [2.972, 2.577, 20.496], [-0.468, 1.998, 18.61], [7.832, 1.157, 19.988], [8.872, 4.239, 14.064], [4.347, 2.841, 17.03], [0.034, 2.92, 15.004]]}, "run_times": ["melt and quench of 2 cells with the learned potential PET-MAD, 64 runs (170 atoms): 2,538 to 6,444 s each on 4 vCPUs (AMD EPYC, Intel Xeon).", "r²SCAN relaxation, 128 runs (170 atoms): 143 to 1,009 s each on 16 vCPUs (AMD EPYC, Intel Xeon).", "HSE06 single point, 4 runs (170 atoms): 505 to 1,265 s each on 16 vCPUs (AMD EPYC, Intel Xeon)."]}